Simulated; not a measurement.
{"formula": "Mn15Si26", "space_group": "I-42d", "property": "relaxed structure and ground state", "method": {"name": "vdW-DF-cx", "program": "VASP 6.6.1", "in_general": "The crystal is relaxed with density functional theory in VASP, a plane-wave PAW code, using vdW-DF-cx, a nonlocal van der Waals functional, with spin. DFT starts from a learned potential's guess (PET-MAD or PET-OMat) where that lies near the starting structure, and from the starting structure too where the guess goes far. A few collinear magnetic orders are tried wherever a moment survives, and the relaxation keeps the starting symmetry unless such an order lowers it. All this is at 0 K, for perfectly ordered crystals, without zero-point energy, spin–orbit coupling or a Hubbard U. VASP gives the energies, forces and stresses, and our own optimiser moves the atoms and the cell, with the stress corrected for the finite cutoff."}, "notes": ["This is the lowest state found from 11 collinear starts."], "values": {"volume_Å3_per_atom": 11.76, "density_g_per_cm3": 5.35, "formation_energy_eV_per_atom": -0.486, "band_gap_eV": 0.0, "magnetic_order": "none"}, "structure": {"cell": {"a": 5.46, "c": 64.715}, "sites": [["Mn", "4a", 0, 0, 0], ["Mn", "8c", 0, 0, 0.0662], ["Mn", "8c", 0, 0, 0.1336], ["Mn", "8c", 0, 0, 0.1989], ["Mn", "8c", 0, 0, 0.2673], ["Mn", "8c", 0, 0, 0.3319], ["Mn", "8c", 0, 0, 0.4011], ["Mn", "8c", 0, 0, 0.4653], ["Si", "8d", 0.3465, 0.25, 0.125], ["Si", "16e", 0.155, 0.6974, 0.2197], ["Si", "16e", 0.1538, 0.212, 0.8955], ["Si", "16e", 0.1535, 0.73, 0.4896], ["Si", "16e", 0.1638, 0.1691, 0.433], ["Si", "16e", 0.1571, 0.1856, 0.1647], ["Si", "16e", 0.16, 0.6763, 0.9512]], "relaxed_in": "vdW-DF-cx", "starting_structure": "a measured one from the Crystallography Open Database", "before_relaxation": {"space_group": "I-42d", "cell": {"a": 5.531, "c": 65.311}, "sites": [["Mn", "4a", 0, 0, 0], ["Mn", "8c", 0, 0, 0.0653], ["Mn", "8c", 0, 0, 0.133], ["Mn", "8c", 0, 0, 0.1996], ["Mn", "8c", 0, 0, 0.2669], ["Mn", "8c", 0, 0, 0.3326], ["Mn", "8c", 0, 0, 0.4013], ["Mn", "8c", 0, 0, 0.4644], ["Si", "8d", 0.3479, 0.25, 0.125], ["Si", "16e", 0.1485, 0.6811, 0.2189], ["Si", "16e", 0.1523, 0.2256, 0.8937], ["Si", "16e", 0.1555, 0.7161, 0.4881], ["Si", "16e", 0.1566, 0.1657, 0.432], ["Si", "16e", 0.1591, 0.1878, 0.1652], ["Si", "16e", 0.1642, 0.6833, 0.952]]}}, "measured": ["The calculation began from the structure of COD 2310427 (Knott et al., Acta Crystallographica, 1967)."], "notes_on_the_results": {"notes": ["Relaxed Mn₁₅Si₂₆: space group I-42d, 82 atoms in the primitive cell, 11.76 Å³ per atom, 5.35 g/cm³", "Neighbours: Mn1, Mn3, Mn5, Mn7 and Mn8 have 8 Si at 2.28 to 2.52 Å and 4 Mn at 2.93 to 2.95 Å. Mn2 has 10 Si (4 at 2.27 to 2.28 and 6 at 2.58 to 2.86 Å) and 4 Mn (2 at 2.90 and 2 at 2.91 Å). Mn4 and Mn6 have 8 Si at 2.26 to 2.58 Å and 4 Mn at 2.90 to 2.94 Å. Si1 has 4 Mn (2 at 2.33 and 2 at 2.40 Å) and 6 Si (2 at 2.68, 2 at 2.79 and 2 at 2.80 Å). Si2 has 5 Mn at 2.30 to 2.70 Å and 4 Si at 2.47 to 2.74 Å. Si3 has 5 Mn (4 at 2.31 to 2.48 and 1 at 2.86 Å) and 7 Si at 2.52 to 2.86 Å. Si4 has 4 Mn at 2.31 to 2.44 Å and 4 Si (1 at 2.59, 1 at 2.74 and 2 at 2.75 Å). Si5 and Si7 have 5 Mn at 2.26 to 2.58 Å and 5 Si at 2.42 to 2.74 Å. Si6 has 5 Mn at 2.28 to 2.58 Å and 7 Si at 2.44 to 2.92 Å.", "Formation energy: −0.486 eV per atom, from antiferromagnetic fcc Mn (space group Fm-3m, not its usual form) and Si (space group Fd-3m).", "Magnetism: no moments.", "Band gap (vdW-DF-cx): none, so it is a metal. Its Fermi level lies less than 0.1 eV below a gap of about 0.8 eV, with 2 holes between them for every 82 atoms. The density of states at the Fermi level, averaged over about 0.1 eV, is 0.47 per eV per atom."]}, "run_times": {"this_calculation": ["The learned potential PET-OMat, first guess at the structure, which DFT may not use (82 atoms): 13 s on 4 vCPUs (AMD EPYC).", "VASP, vdW-DF-cx single point, 15 runs (82 atoms): from 17 min (49 k-points, light settings) to 5.3 h (49 k-points, spin-polarised, light settings) on 32 vCPUs, summing to 19 h.", "The learned potential PET-OMat, finite-difference Hessian to precondition DFT's relaxation, 2 runs (82 atoms): 15 to 32 s each on 4 vCPUs.", "VASP, vdW-DF-cx relaxation, 2 runs (82 atoms, 49 k-points, spin-polarised): 3.2 h (4 steps) and 4.1 h (6 steps) on 32 vCPUs (Intel Xeon).", "VASP, vdW-DF-cx single point with band energies (82 atoms, 49 k-points, bands at 35 k-points): 78 min on 32 vCPUs (AMD EPYC).", "Together these used 869 vCPU-hours."]}}